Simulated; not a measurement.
{"formula": "V5Mo4Au", "space_group": "P4/mmm", "property": "magnetocrystalline anisotropy and orbital moments", "method": {"name": "r²SCAN with spin–orbit coupling, in the projected form, by second variation, summed by tetrahedra", "program": "dft", "known_error": "On 20 ferromagnetic metals in our tests, given their measured structures and orders, it had the measured easy direction for 16 and the anisotropy constant within a factor of two for 10, but another order can reverse its sign. r²SCAN has no unique form for spins that can tilt. On 60 random magnets with small cells, in the DFT code but with smearing, older PAW data and coarser k-meshes, the spin–orbit part in its multicollinear form, which we trust less, differed from the projected form's by a median of 21%, and had the other sign for 6. In the projected form, second variation came within 10% of self-consistent runs for 56 of the 58 of those that had both."}, "notes": ["With so heavy an element, second variation can be a third off a self-consistent result.", "The anisotropy is for 0 K, and includes the dipolar energy. We haven't tested the orbital moments against measurements.", "An element's sites are numbered as they come in the structure.", "The remaining notes are on the crystal's structure and ground state.", "r²SCAN can give a metal moments that are too large, or that the real one lacks, and can choose the wrong order."], "caution": "The crystal's structure or ground state is in some doubt; see the notes after the results.", "values": {"anisotropy_constant_MJ_per_m3": -1.21, "anisotropy_energy_meV_per_magnetic_atom": -0.55, "easy_plane_at_right_angles_to": "c", "direction_is_clear_of_the_k_point_error": true, "spin_magnetisation_T": 0.16, "orbital_moments_μB": {"spins along c": {"V1": -0.008, "V2": 0.001, "V3": -0.03, "Mo1": -0.002, "Mo2": -0.004, "Au": 0.009}, "spins along a": {"V1": -0.005, "V2": -0.003, "V3": -0.004, "Mo1": 0.0, "Mo2": -0.006, "Au": 0.011}}}, "structure": {"cell": {"a": 3.09, "c": 15.328}, "sites": [["V", "1a", 0, 0, 0], ["V", "2g", 0, 0, 0.1978], ["V", "2g", 0, 0, 0.3889], ["Mo", "2h", 0.5, 0.5, 0.099], ["Mo", "2h", 0.5, 0.5, 0.2978], ["Au", "1d", 0.5, 0.5, 0.5]], "relaxed_in": "r²SCAN", "starting_structure": "a calculated one from the Alexandria database"}, "ground_state": {"method": "r²SCAN", "program": "dft", "energy_above_hull_meV_per_atom": 34, "magnetic_order": "ferromagnetic", "kind_of_order_is_decided_in_this_method": false}, "notes_on_the_results": {"notes": ["Spin–orbit coupling is added to the collinear state by second variation. In r²SCAN the spin moments within atomic spheres are V1 −0.15, V2 −0.05, V3 1.12, Mo1 0.09, Mo2 −0.23, Au 0.08 μB.", "The spins lie in the plane at right angles to c. Along c they cost 0.55 meV per magnetic atom more, so K = −1.21 MJ/m³, to within about 0.14 from the k-points and how they are summed.", "In meV per magnetic atom, the energy along a less that along c is made of −0.52 from spin–orbit coupling in second variation with smearing, −0.02 from removing the smearing and −0.01 from the dipolar fields between the atoms (without a sample's shape). Half the change in each element's spin–orbit energy is V +0.14, Mo −0.08, Au −0.53. That splits what two elements cause together equally between them, and would add up to the first part if second order were exact.", "Orbital moments are means over a site's atoms, projected on orthogonalised (Löwdin) atomic orbitals, in second variation, and positive where parallel to the atom's spin.", "The anisotropy field 2|K|/M would be 19.1 T, but no field, magnetic hardness or energy product is given as a value where μ₀M is under 0.2 T.", "The dipolar part is summed over the spin density of the run without spin–orbit coupling. It leaves out each atom's field on itself, taking an atom to be all the points that lie nearest to it.", "In its projected form, r²SCAN sees the spin density only along the direction that is being tested, so a tilt of the spins away from that direction has no exchange field.", "The finest k-mesh has 7,776 points. The directions' energies are summed on it by tetrahedra, which have no smearing but converge more slowly with the k-mesh. The density, the spin and orbital moments and the elements' shares have a Gaussian smearing of 0.1 eV. The PAW data and the cutoff, of 495 eV, are the defaults of the DFT code.", "The remaining notes are on the crystal's structure and ground state.", "The magnetic order is undecided, since the lowest states are too close to rank with confidence."]}, "run_times": {"this_property": ["r²SCAN single point (10 atoms, 288 k-points, spin-polarised): 19 s on 4 vCPUs (Intel Xeon).", "NumPy and SciPy, dipolar sum over the spin density: 4 s on 4 vCPUs (Intel Xeon).", "r²SCAN single point with force-theorem magnetic anisotropy, continued from the converged state, 2 runs (10 atoms, 288 k-points, spin-polarised): 2.4 min (2,304-point k-mesh for the non-self-consistent bands) and 5.1 min (7,776-point k-mesh for the non-self-consistent bands) on 4 vCPUs (Intel Xeon).", "Together these used 32 vCPU-minutes."]}}